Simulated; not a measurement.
{"formula": "Mg3ZnO4", "space_group": "P4/mmm", "property": "point defect", "of": {"defect": "Al on Mg's site", "site": ["Mg", "1a", 0, 0, 0]}, "method": {"name": "DD-RSH-CAM supercell at one k-point, with the atoms held where r²SCAN left them after a search in PBEsol, and corrected for its size", "program": "VASP 6.6.1, with our DFT code for the band gap and the permittivities, and pydefect 0.10.1 for the correction", "known_error": "Seventeen donors' levels were 0.19 eV from measured ones on average, but the six deeper than 0.1 eV were 0.4 off and the worst 1.7."}, "notes": ["Charges from +1 to −1 were calculated, in a supercell of 96 atoms whose images lie 10.3 Å apart. There, at one mean-value k-point, away from Γ, VASP relaxed eleven defect structures with PBEsol, and then, with r²SCAN, the best at each charge that the defect held. A relaxation stops, often at its first step in the second functional, once it is predicted to gain under 4 meV more in the first or 8 meV in the second, and that gain is counted. One that runs out of steps may have up to 50 meV left. The size correction (after Kumagai and Oba) uses a static permittivity of 11.9 to 12.4 by axis. Of two sites it is on the one that is lowest at a charge of +1, by 0.13 eV in PBEsol. Its other charges were started only there, and on another site its levels may differ.", "Only the nearest neighbours are listed, so longer bonds may be left out.", "The remaining notes are on the crystal's structure and ground state.", "The gap in r²SCAN is typically 20 to 30% too narrow, by our tests."], "caution": "Some of these results are doubtful; see the notes after them.", "values": {"host_band_gap_eV": 6.49, "stable_charges": [1, 0], "transition_levels": [{"charges": "+1/0", "above_valence_band_eV": 6.46, "below_conduction_band_eV": 0.03, "kind": "shallow donor"}]}, "structure": {"cell": {"a": 2.987, "c": 8.439}, "sites": [["Mg", "1a", 0, 0, 0], ["Mg", "2h", 0.5, 0.5, 0.2505], ["Zn", "1b", 0, 0, 0.5], ["O", "1c", 0.5, 0.5, 0], ["O", "1d", 0.5, 0.5, 0.5], ["O", "2g", 0, 0, 0.2476]], "relaxed_in": "r²SCAN", "starting_structure": "a calculated one from the Alexandria database"}, "ground_state": {"method": "r²SCAN", "program": "our DFT code", "energy_above_hull_meV_per_atom": 24, "magnetic_order": "none"}, "notes_on_the_results": {"notes": ["VASP then ran DD-RSH-CAM on two of the defect's structures and on the perfect cell, with the atoms held. Those are the states that were stable in r²SCAN or might become so, and the hybrid hasn't tested any other charge. The valence-band top is the perfect cell's highest level, moved by r²SCAN's step from its k-point to the true top, and the gap of 6.5 eV is DD-RSH-CAM's by our DFT code. DD-RSH-CAM's share of exact exchange falls from 100% at short range to 29% at long range, which is the inverse of the crystal's electronic permittivity, and is half way between at 0.3 Å.", "As the Fermi level rises through the gap, the defect's charge goes from +1 to 0. (+1/0) is shallow: no deeper state of its electron was found, and a hydrogen-like model with a calculated band mass of 0.35 free-electron masses binds it by roughly 0.032 eV. No negative state was found to be stable in the gap.", "Counting from the valence-band top, the study from r²SCAN's energies, in HSE06's gap of 4.5 eV, has (+1/0) shallow, about 0.032 eV from the conduction-band bottom by a hydrogen-like model.", "At a charge of +1, it has 6 O at 1.94 to 1.99 Å, where Mg had 6 O at 2.10 Å.", "In DD-RSH-CAM some of the charge is in a band at a charge of 0, so that state is left out.", "At a charge of −1 the extra electrons spread widely from each of the search's usual starting structures that settled in PBEsol, whose conduction band lies too low. So four distorted starting structures were relaxed again at a k-point where that band lies 0.56 eV higher. None gave a settled structure with those electrons localised in the gap. A DX centre isn't ruled out.", "These further numbers aren't settled. A state at a charge of 0 isn't counted, since some of the charge is in a band. If it is counted, then by DD-RSH-CAM's own states, at +1 and 0, (+1/0) lies 0.14 eV below the conduction-band bottom. The energy of so spread an electron depends on the cell. At its one k-point, the perfect crystal's lowest empty level lies 0.66 eV above the conduction-band bottom, and the electron gains up to 0.54 eV by exchange with itself.", "A shallow level's depth isn't the hybrid's own, since the model takes its mass and permittivity from the study in r²SCAN. In our tests on nine oxides of Zn, Cd or main-group metals, DD-RSH-CAM's gap was always wider than the measured one, by 0.7 eV on average. So this gap may be too wide, and levels may lie nearer one edge or both than is given.", "Another form of this crystal is 2 meV per atom lower, so this one may be unstable to a distortion that this supercell can't hold."]}, "run_times": {"this_property": ["Our DFT code, r²SCAN DFPT permittivity and Born charges with their ground state (8 atoms, 128 k-points, further k-points of its own for the field's response): 11 s on 4 vCPUs (AMD EPYC).", "Our DFT code, RPA@r²SCAN dielectric matrix at one q-point with its ground state (8 atoms, 9 k-points, 676 empty bands, 150 eV screening cutoff): 7 s on 4 vCPUs (AMD EPYC).", "Our DFT code, DD-RSH-CAM single point (8 atoms, 147 k-points): 14 s on 16 vCPUs (AMD EPYC).", "Our DFT code, DD-RSH-CAM's screened stand-in single point with band energies (8 atoms, 147 k-points, bands at 3 k-points): 28 s on 16 vCPUs (AMD EPYC).", "Our DFT code, r²SCAN single point (8 atoms, 128 k-points): 5 s on 4 vCPUs (AMD EPYC).", "Our DFT code, HSE06 single point with band energies (8 atoms, 147 k-points, bands at 3 k-points): 23 s on 16 vCPUs (AMD EPYC).", "Our DFT code, r²SCAN single point with band energies (8 atoms, 288 k-points, bands at 4 k-points): 7 s on 4 vCPUs (AMD EPYC).", "Our DFT code, r²SCAN DFPT Γ-point phonons, permittivity and Born charges with their ground state (8 atoms, 128 k-points, further k-points of its own for the field's response): 21 s on 4 vCPUs (AMD EPYC).", "pydefect, finite-size charge corrections, 11 runs: 2 to 3 s each on 4 vCPUs (AMD EPYC), summing to 23 s.", "Its runs, timed or not, include those on the perfect crystal, and the semilocal search for the defect's structures."]}}